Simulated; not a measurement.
{"compound": "Er(bipy)(C8H4F3O3)3", "formula": "C34H20ErF9N2O9", "g_per_mol": 938.8, "ligands_with_charges_guessed_from_their_bond_lengths": {"bipy": "c1ccnc(c1)-c1ccccn1, bound by 2 N", "C8H4F3O3": "O=C(C=C([O-])C(F)(F)F)c1ccco1, bound by 2 O"}, "crystal": "The start is a measured structure (at 293 K, Silva et al., 2015, doi:10.1039/c4dt02767a; COD 7033102). Some of its sites were disordered, and only one of each was kept. As it's used here, it's in P2_1/c and is made of molecules, with 4 C34H20ErF9N2O9 in a primitive cell.", "method": "Plane-wave PAW DFT in VASP 6.6.1, at 520 eV, without spin–orbit coupling. rev-vdW-DF2 relaxed the crystal, with its cell and in its starting symmetry unless a mode at Γ proved clearly unstable, and the free molecule. r²SCAN-D4, r²SCAN+rVV10 and, in all but the dearest crystals, PBE0-D4 are single points on those structures. The compound is taken to stay this crystal and to evaporate whole: melting, other crystal forms, the loss of a ligand and decomposition weren't calculated, so a value doesn't show that it can be sublimed. Each molecule is in a cube that keeps it over 9 Å from its images, with a dipole correction. The crystal's k-mesh is 2×1×1 for its energies, in a primitive cell of 9.9×16.0×21.5 Å, and repeats over at least 10.5 Å for its relaxation. PBE0's exact exchange is cut off at 7 Å in both phases. No larger or smaller molecule was tried in the vapour. Its vibrations weren't calculated, so it has no vapour pressure, and the crystal's stability is untested.", "known_errors": ["In a check against measurements, rev-vdW-DF2 met our marks for enthalpies and temperatures, but missed our mark for changes between like compounds. They're mostly halides, carbonyls, cyclopentadienyls and β-diketonates, with no amide or alkoxide. Some vibrations, single points and gases' shapes were redone after its first scores.", "On 69 measured crystals the enthalpy's mean error was 13% in rev-vdW-DF2, 13% in r²SCAN-D4, 19% in r²SCAN+rVV10 and 11% in PBE0-D4, with biases of +8%, +3%, +17% and +3%. Part of that is the measurements', as two of one compound differ by 13% on average, in the 39 that have several. In rev-vdW-DF2 the change between 92 like pairs was off by 14 kJ/mol (81% of its mean size), with the right sign in 40 of the 53 changes of 10 kJ/mol or more.", "On 29, the kelvins at which a measured pressure is reached were off by 8%, 12%, 8% and 12%, in that order of methods, and the pressures by a mean 1.0, 1.6, 1.0 and 1.7 powers of ten. For the 16 metal-organics, hypothetical packings included, log10 of the calculated pressure over the measured one averaged +1.2, +1.9, +0.1 and +2.4, and 9 M(acac)3's entropies of sublimation were 12 to 20% too high, which r²SCAN+rVV10's high enthalpies offset.", "Hypothetical packings were off by 24% in 25 enthalpies and 15% in 6 temperatures, in rev-vdW-DF2. The worst temperature, ZrBr4's, was off by -44%.", "A second DFT program, our DFT code, repeated 44 early crystals' static energies on the same structures. It differed by a mean 1.5% in r²SCAN+rVV10, but was always lower in rev-vdW-DF2: by 4 to 7% for compounds with carbon, and by up to 18% for halides.", "In small crystals, 680 eV (six tested) or finer grids (five) moved the static energies by 0.6% at most. Another 3 Å on the least vacuum and the mesh's least repeat (eleven) moved them by up to 0.3%, or 2% in SbI3. A larger cell for the vibrations moved six crystals' entropies by up to 1.6%, and their lowest optical modes by up to 7%, but in 39 whose first cell had forces of over 0.04 eV/Å it moved the entropy by up to 6%, and in 17 of those a low mode by 10 to 58%. ", "For a random 30 early molecules of over 35 atoms, a longer search of the gas's shapes, from another seed, gained at most 0.6 kJ/mol (0.3% of the static energy). "], "spin": {"net_unpaired_electrons": "0", "about": "No other spin of the crystal's own molecule was calculated. The 4f shell of Er is held in the core, and isn't counted."}, "sublimation": [{"change": "Er(bipy)(C8H4F3O3)3, crystal → Er(bipy)(C8H4F3O3)3, gas", "static_energy_kJ_per_mol": {"rev-vdW-DF2": 243.6, "r²SCAN-D4": 234.1, "r²SCAN+rVV10": 267.9, "PBE0-D4": 221.3, "range": "46.6 kJ/mol, 19% of their mean size"}, "enthalpy_at_298_K_kJ_per_mol_guessed_as_2RT_less": {"rev-vdW-DF2": 238.6, "r²SCAN-D4": 229.1, "r²SCAN+rVV10": 263.0, "PBE0-D4": 216.3, "range": "46.7 kJ/mol, 20% of their mean size"}}], "parts_of_the_first_static_energy_kJ_per_mol": {"parting_the_rigid_molecules_in_rev-vdW-DF2": 263.5, "their_relaxing_in_the_gas_in_rev-vdW-DF2": -20.0, "the_D4_term_of_r²SCAN-D4": 132.9, "the_D4_term_of_PBE0-D4": 221.6}, "in_rev-vdW-DF2": {"mean_bonds_Å": {"measured": {"Er–O": 2.306, "Er–N": 2.518}, "relaxed_crystal": {"Er–O": 2.303, "Er–N": 2.508}, "gas": {"Er–O": 2.29, "Er–N": 2.53}}, "crystal": {"density_g_per_cm3": 1.868, "short_contacts_between_molecules_Å": {"O···H": 2.3, "C···H": 2.58, "O···C": 2.94, "Er···C": 4.26}, "space_group": "P2_1/c", "hall_symbol": "-P 2ybc", "cell_Å_and_degrees": [9.931, 15.977, 21.718, 90.0, 104.401, 90.0], "fractional_sites": "Er 0.1590 0.6594 0.6300; F 0.4356 0.7345 0.8554; F 0.4341 0.5993 0.8375; F 0.3082 0.6510 0.8982; F 0.6221 0.5129 0.7632; F 0.6145 0.5250 0.6616; F 0.5610 0.4055 0.6992; F 0.5272 0.8819 0.6350; F 0.5516 0.7876 0.5647; F 0.4635 0.9110 0.5332; O 0.8389 0.7193 0.8127; O 0.1620 0.4051 0.8067; O 0.9780 0.9196 0.4457; O 0.9893 0.6941 0.6804; O 0.1000 0.5377 0.6702; O 0.0398 0.7675 0.5704; O 0.2746 0.6848 0.7334; O 0.3573 0.5748 0.6477; O 0.3243 0.7575 0.6188; N 0.1881 0.6281 0.5213; N 0.9472 0.6036 0.5517; C 0.7023 0.7329 0.8105; C 0.0647 0.3745 0.8350; C 0.8523 0.9502 0.4135; C 0.6223 0.7306 0.7491; C 0.9337 0.3991 0.8023; C 0.7471 0.9151 0.4354; C 0.2138 0.6438 0.3970; C 0.6958 0.5765 0.4628; C 0.7156 0.7149 0.7104; C 0.9516 0.4491 0.7509; C 0.8113 0.8580 0.4839; C 0.3308 0.6477 0.4480; C 0.7028 0.5733 0.5276; C 0.0842 0.6304 0.4089; C 0.8162 0.5928 0.4430; C 0.0980 0.6801 0.7914; C 0.3157 0.4777 0.7257; C 0.2071 0.8454 0.5320; C 0.8468 0.7080 0.7504; C 0.0923 0.4507 0.7546; C 0.9526 0.8625 0.4893; C 0.9820 0.6934 0.7385; C 0.1706 0.4915 0.7152; C 0.0693 0.8217 0.5323; C 0.3130 0.6394 0.5092; C 0.8311 0.5869 0.5704; C 0.0743 0.6222 0.4719; C 0.9411 0.6062 0.4888; C 0.2327 0.6772 0.7843; C 0.3945 0.5184 0.6899; C 0.3211 0.8137 0.5765; C 0.3514 0.6649 0.8443; C 0.5483 0.4908 0.7036; C 0.4651 0.8496 0.5769; H 0.6789 0.7424 0.8562; H 0.1018 0.3348 0.8762; H 0.8551 0.9952 0.3764; H 0.5101 0.7380 0.7336; H 0.8365 0.3812 0.8133; H 0.6370 0.9288 0.4184; H 0.2228 0.6514 0.3482; H 0.5980 0.5649 0.4277; H 0.6902 0.7094 0.6590; H 0.8722 0.4810 0.7151; H 0.7610 0.8183 0.5122; H 0.4339 0.6593 0.4407; H 0.6115 0.5598 0.5455; H 0.9920 0.6272 0.3694; H 0.8123 0.5937 0.3924; H 0.0798 0.6746 0.8386; H 0.3661 0.4331 0.7620; H 0.2225 0.8933 0.4988; H 0.4008 0.6430 0.5511; H 0.8428 0.5853 0.6217"}, "gas": {"Er(bipy)(C8H4F3O3)3": {"search": "The learned potential OrbMol-v2 relaxed 24 shaken starts, with any groups turned, and no other isomer tried. DFT relaxed the shape that it has in the crystal's start, and the potential's lowest. The second ended lower, by 0.6 kJ/mol.", "ligand_atoms_at_bonding_distance": "Er has 2 N and 6 O", "dipole_D": 16.2, "structure_Å": "Er 0.133 -0.107 0.037; F -4.657 -1.694 -0.041; F -4.351 -0.276 -1.692; F -5.511 0.326 0.073; F -1.394 -2.280 -4.044; F 0.441 -1.347 -4.810; F -1.522 -0.554 -5.394; F -0.604 -5.052 0.360; F 1.120 -4.788 -0.978; F 1.412 -5.587 1.048; O -3.264 3.418 2.909; O -2.814 3.520 -3.283; O 3.827 -2.480 3.759; O -0.801 1.108 1.727; O -0.684 1.778 -0.998; O 1.413 -0.617 1.891; O -2.092 -0.598 -0.054; O -0.061 -0.656 -2.169; O 0.147 -2.391 0.186; N 2.452 -0.660 -0.825; N 1.900 1.673 0.331; C -3.058 4.426 3.803; C -3.435 4.711 -3.060; C 4.714 -1.969 4.659; C -1.759 4.428 4.237; C -3.147 5.179 -1.806; C 4.556 -0.614 4.776; C 5.025 -1.652 -1.194; C 3.831 3.422 1.309; C -1.114 3.351 3.567; C -2.289 4.215 -1.209; C 3.501 -0.257 3.891; C 3.926 -2.340 -1.700; C 2.483 3.774 1.334; C 4.821 -0.448 -0.525; C 4.199 2.192 0.772; C -3.129 1.178 1.174; C -1.443 1.041 -3.141; C 1.833 -2.967 1.790; C -2.061 2.755 2.766; C -2.105 3.216 -2.138; C 3.079 -1.419 3.287; C -1.967 1.623 1.848; C -1.366 1.962 -2.066; C 2.051 -1.653 2.278; C 2.655 -1.806 -1.490; C 1.553 2.863 0.836; C 3.516 0.033 -0.364; C 3.207 1.334 0.278; C -3.098 0.087 0.306; C -0.762 -0.172 -3.113; C 0.882 -3.223 0.804; C -4.417 -0.387 -0.333; C -0.821 -1.085 -4.351; C 0.698 -4.674 0.322; H -3.921 5.044 4.023; H -4.038 5.089 -3.879; H 5.378 -2.688 5.126; H -1.324 5.117 4.954; H -3.512 6.102 -1.367; H 5.127 0.043 5.425; H 6.036 -2.043 -1.323; H 4.593 4.101 1.697; H -0.083 3.022 3.661; H -1.864 4.227 -0.210; H 3.080 0.726 3.706; H 4.037 -3.280 -2.241; H 2.150 4.734 1.730; H 5.675 0.108 -0.139; H 5.250 1.909 0.735; H -4.075 1.674 1.374; H -2.033 1.302 -4.015; H 2.405 -3.789 2.211; H 1.757 -2.303 -1.861; H 0.483 3.078 0.838"}}}, "run_times": ["r²SCAN single point on a molecule, to choose its spin, in VASP (75 atoms): 219 s on 32 vCPUs (AMD EPYC).", "rev-vdW-DF2 relaxation of a crystal and its cell in VASP, 2 runs (300 atoms): 7,032 to 11,006 s each on 32 vCPUs (AMD EPYC).", "single points on a crystal, up to r²SCAN+rVV10, in VASP (300 atoms): 4,318 s on 32 vCPUs (AMD EPYC).", "single points on a crystal, up to PBE0, in VASP (300 atoms): 20,438 s on 32 vCPUs (AMD EPYC).", "rev-vdW-DF2 single point on a molecule in its crystal's shape, in VASP (75 atoms): 588 s on 32 vCPUs (AMD EPYC).", "a search of a molecule's shapes, with the learned potential OrbMol-v2 (75 atoms): 288 s on 8 vCPUs (AMD EPYC).", "rev-vdW-DF2 relaxation of a molecule in VASP, 2 runs (75 atoms): 4,733 to 7,227 s each on 32 vCPUs (AMD EPYC).", "single points on a molecule, up to r²SCAN+rVV10, in VASP (75 atoms): 2,967 s on 32 vCPUs (AMD EPYC).", "single points on a molecule, up to PBE0, in VASP (75 atoms): 5,755 s on 32 vCPUs (AMD EPYC)."]}